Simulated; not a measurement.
{"formula": "RbLaSiS4", "space_group": "Pnma", "property": "spin–orbit splittings at the band edges", "method": {"name": "r²SCAN with spin–orbit coupling", "program": "dft", "known_error": "In our tests on 11 semiconductors with no atom heavier than tellurium, r²SCAN's split-off energies were typically 5% under the measured ones (in Carrier and Wei, arXiv:cond-mat/0403409), while its gaps are usually too narrow, and its spin splittings have had only one test against measurement (Sakano et al., arXiv:1205.3005)."}, "notes": ["The bands, and so the gap, were made self-consistent with spin–orbit coupling, with no atom moved.", "The crystal has an inversion, which with time reversal keeps every level twofold, so no band's spins are split.", "Coordinates of k are in the reciprocal axes of the conventional cell.", "The remaining notes are on the crystal's structure and ground state.", "The gap in r²SCAN+rVV10 is typically 20 to 30% too narrow, by our tests."], "structure": {"cell": {"a": 17.106, "b": 6.624, "c": 6.523}, "sites": [["Rb", "4c", 0.216, 0.25, 0.0245], ["La", "4c", 0.4753, 0.25, 0.2117], ["Si", "4c", 0.4081, 0.25, 0.7154], ["S", "4c", 0.0292, 0.25, 0.8644], ["S", "4c", 0.3345, 0.25, 0.4583], ["S", "8d", 0.1112, 0.0021, 0.4097]], "relaxed_in": "r²SCAN+rVV10", "starting_structure": "a calculated one from the Materials Project"}, "values": {"r²SCAN_gap_without_the_coupling_eV": 3.15, "r²SCAN_gap_with_the_coupling_eV": 3.15, "valence_top_at": "Γ", "conduction_bottom_at": "zone-boundary point k = (0.5, 0, 0.5)", "valence_spin_splitting_meV": 0, "valence_spin_splitting_coefficient_α_eV_Å": 0, "conduction_spin_splitting_meV": 0, "conduction_spin_splitting_coefficient_α_eV_Å": 0}, "ground_state": {"method": "r²SCAN+rVV10", "program": "dft", "energy_above_hull_meV_per_atom": 0, "magnetic_order": "none"}, "notes_on_the_results": {"notes": ["Without the coupling, neither edge is a threefold level that lies clear of the other bands, so no split-off energy is given."]}, "run_times": {"this_property": ["r²SCAN single point (28 atoms, 18 k-points): 23 s on 4 vCPUs (AMD EPYC).", "r²SCAN single point (28 atoms, 60 k-points): 10 s on 16 vCPUs (AMD EPYC).", "r²SCAN single point with band energies, 2 runs (28 atoms, 18 k-points): 14 s (bands at 26 k-points) and 20 s (bands at 36 k-points) on 16 vCPUs (AMD EPYC).", "r²SCAN+SOC single point with band energies (28 atoms, 18 k-points, with a search for the band edges over many further k-points): 63 s on 16 vCPUs (AMD EPYC).", "Together these used 30 vCPU-minutes."]}}